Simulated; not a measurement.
{"formula": "Sc2TiZnN", "space_group": "P4/mmm", "property": "relaxed structure and formation energy", "method": {"name": "r²SCAN", "program": "dft", "known_error": "On compounds other than oxides and halides in our tests, it missed measured formation enthalpies by 0.06 eV per atom and volumes by 1.6% on average. Its competing phases and elements may have used any of our builds. Put on one zero, their energies agreed within 0.13 meV per atom in nine of ten, but about one magnetic run in fifty ended in another state."}, "notes": ["A learned potential took the relaxation's first steps, and DFT finished it. No distortion of lower symmetry was looked for, except any that an order of spins or orbitals brings, so the crystal may be unstable against one.", "The hull is built from a list of measured and predicted phases of these elements, in the same method. Most of those were relaxed by a learned potential and then loosely by DFT, which in a few left the potential's cell as it was.", "In our tests the cohesive energies of 22 transition metals missed by 0.4 eV per atom on average, and a compound carries its elements' errors in proportion.", "The states at the Fermi level are averaged over about 0.1 eV.", "Our list of phases has no other structure of this formula, so none was compared."], "structure": {"cell": {"a": 4.354, "c": 4.138}, "sites": [["Sc", "2e", 0, 0.5, 0.5], ["Ti", "1a", 0, 0, 0], ["Zn", "1c", 0.5, 0.5, 0], ["N", "1b", 0, 0, 0.5]], "relaxed_in": "r²SCAN", "before_relaxation": {"source": "a calculated one from the Alexandria database", "space_group": "P4/mmm", "cell": {"a": 4.379, "c": 4.162}, "sites": [["Sc", "2e", 0, 0.5, 0.5], ["Ti", "1a", 0, 0, 0], ["Zn", "1c", 0.5, 0.5, 0], ["N", "1b", 0, 0, 0.5]]}}, "values": {"formation_energy_eV_per_atom": -1.035, "energy_above_hull_meV_per_atom": 40, "cohesive_energy_eV_per_atom": 4.83, "band_gap_eV": 0.0, "states_at_fermi_level_per_eV_per_atom": 0.43, "unenhanced_sommerfeld_coefficient_mJ_per_K2_per_mol_of_atoms": 1.0, "density_g_per_cm3": 4.6, "volume_Å3_per_atom": 15.69, "magnetic_order": "none", "dimensions_of_bonding": 3, "is_polar": false, "nearest_neighbours_Å": {"Ti–N": 2.07, "Sc–N": 2.18, "Sc–Zn": 3.0}, "neighbours": {"Sc": "2 N at 2.18 Å (180° apart), 4 Ti at 3.00 Å, 4 Zn at 3.00 Å and 4 Sc at 3.08 Å", "Ti": "2 N at 2.07 Å (180° apart), 8 Sc at 3.00 Å and 4 Zn at 3.08 Å", "Zn": "8 Sc at 3.00 Å and 4 Ti at 3.08 Å [cuboctahedron]", "N": "2 Ti at 2.07 Å and 4 Sc at 2.18 Å [NTi₂Sc₄ octahedron]"}, "lowest_mixture_of_other_formulas": [{"formula": "Sc3ZnN", "space_group": "R-3c", "share_of_atoms": 0.667, "formation_energy_eV_per_atom": -1.109, "structure_is_from": "OQMD"}, {"formula": "Ti3ZnN", "space_group": "Cmcm", "share_of_atoms": 0.333, "formation_energy_eV_per_atom": -1.005, "structure_is_from": "the Materials Project"}], "energy_above_that_mixture_meV_per_atom": 40}, "notes_on_the_results": {"notes": ["The formation energy is relative to hcp Sc (ferromagnetic in r²SCAN, unlike the real metal; the moments lower that metal by about 40 meV per Sc atom), ω-Ti (lower in r²SCAN than its usual form), hcp Zn and N₂ molecules.", "No lower state came from starting with parallel or opposed spins."]}, "run_times": {"relaxation_and_ground_state": ["The learned potential PET-MAD, first guess at the structure, which DFT may not use (5 atoms): 13 s on 4 vCPUs (Intel Xeon).", "r²SCAN single point, 10 runs: from 7 s (5 atoms, 384 k-points, light settings) to 32 s (10 atoms, 192 k-points, spin-polarised, light settings) on 4 vCPUs (Intel Xeon), summing to 2.7 min.", "r²SCAN relaxation (5 atoms, 490 k-points, 5 steps): 13 s on 4 vCPUs (Intel Xeon).", "r²SCAN single point with band energies (5 atoms, 588 k-points, bands at 258 k-points): 10 s on 4 vCPUs (Intel Xeon).", "Together these used 13 vCPU-minutes."]}}